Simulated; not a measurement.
{"formula": "YMo2Fe2", "space_group": "I4/mmm", "property": "magnetic ground state among collinear orders", "method": {"name": "r²SCAN", "program": "dft", "known_error": "On metals of V to Ni other than oxides and halides in our tests, it told rightly whether a magnet has a net moment or is an antiferromagnet in 82 of 96, made strong magnets' net moments 14% too large on average, and gave moments to 13 of 22 that have no magnetic order. Its competing phases and elements may have used any of our builds. Put on one zero, their energies agreed within 0.13 meV per atom in nine of ten, but about one magnetic run in fifty ended in another state."}, "notes": ["The moments are spins alone, and a site's is that within a sphere whose radius is about 0.4 of its atom's shortest bond.", "r²SCAN puts the magnetic metals Cr, Fe and Co too low in energy beside many of their compounds, so one that has been made can seem unstable, most of all where that element is among its competing phases.", "Plain r²SCAN's moments in the antiferromagnetic metals that we tested were about right where the measured ones are large, but 1 to 2 μB too high where those are about 2 μB or less. Plain r²SCAN also gives moments, small or large, to many metals that have no magnetic order."], "caution": "Some of these results are doubtful; see the notes after them.", "structure": {"cell": {"a": 4.153, "c": 9.798}, "sites": [["Y", "2a", 0, 0, 0], ["Mo", "4d", 0, 0.5, 0.25], ["Fe", "4e", 0, 0, 0.3757]], "relaxed_in": "r²SCAN", "starting_structure": "a calculated one from the Alexandria database"}, "values": {"magnetic_order": "antiferromagnetic", "kind_of_order_is_decided_in_this_method": true, "net_moment_μB_per_formula_unit": 0.0, "site_moments_μB": {"Fe": [1.2, -1.2]}, "list_of_orders": [{"order": "the ground state's order (spins opposed in all of the Fe–Fe pairs at 2.44 Å, all at 3.79 Å and none at 4.15 Å)", "energy_meV_per_magnetic_atom": -11.2}, {"order": "spins opposed in all of the Fe–Fe pairs at 2.44 Å, half at 3.79 Å and all at 4.15 Å (0.6 μB on Fe)", "energy_meV_per_magnetic_atom": -1.4}, {"order": "no moments", "energy_meV_per_magnetic_atom": 0}]}, "ground_state": {"method": "r²SCAN", "program": "dft", "energy_above_hull_meV_per_atom": 279}, "notes_on_the_results": {"notes": ["By their coarse meshes of k-points, the list's energies can be several meV off.", "Spins are opposed in all of the Fe–Fe pairs at 2.43 Å. The spins form alternating (001) layers, 2.5 Å apart.", "This is the lowest state found from 15 collinear starts. The list's distances and energies, per Fe, are from rougher runs with fewer k-points, on the structure relaxed from parallel spins. With the two compared states relaxed and with the full k-points, this state lies 16.0 meV per Fe below the state without moments."]}}